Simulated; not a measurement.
{"material": "amorphous SiO₂/largely crystalline HfO₂ with an oxide layer of 50% Nb and 50% Tb", "family": "dipole layers between amorphous silica and largely crystalline hafnia", "design": {"dopant": "Nb", "codopant": "Tb", "share": 50}, "added_cations_1e14_per_cm2": {"Nb": 3.63, "Tb": 3.63}, "method": "Learned potentials made this structure. NEP89 quenched the two films, and PET-MAD relaxed them, and then, with every mass set to 25 u, melted the middle of the stack at 5000 K, held it at 3200 K for 4.5 ps, cooled it to 1400 K in 9 ps and then to 100 K, and relaxed it. r²SCAN in our DFT code at 500 eV (PAW, Γ point, dipole correction) then relaxed it for up to 12 steps, towards 0.12 eV/Å. Atoms tagged 0 stayed where the potentials put them, and those tagged 2 moved as one body. The undoped stacks' and crystalline oxides' values were calculated beforehand in our DFT code, with the same PAW files. A threshold shift is the vacuum step of a blank, which is the same stack with a layer of HfO₂, less this stack's. The learned potential is poor for open 4f shells, so it melted Y in place of Tb, and only the DFT relaxation tells the two apart. There Tb is trivalent, with its 4f electrons held in the core, so their levels are left out of the gap.", "check_against_measurements": "This method missed its check: for six elements, differences between mean shifts were 0.32 V off, where 0.25 was allowed and predicting no change gives 0.44. That supports a large change's direction, and not its size. The other quantities are unchecked. No measured shift was compared for Nb. No measured shift was compared for Tb.", "limits": "There is no silicon channel, gate metal or fixed charge, and the layer was put at the interface by hand. The potentials have no explicit long-range electrostatics. PET-MAD's energies favour large dipoles more than r²SCAN's do, so it probably exaggerates differences between layers. The slab's free faces can set its gap. The melt's height is fixed by an assumed volume for each oxide, which the added thickness mostly repeats.", "note": "This is one small glass. Its step scatters from glass to glass by 0.6 to 1.2 V, depending on the layer, so only the mean of many is a prediction. A state's shares are as our DFT code divides it among the atoms, and another division would give other shares.", "caution": "Some of these results are doubtful; see the notes after them.", "zero_of_the_shifts": "The blank only adds HfO₂ to HfO₂, which should shift nothing, yet its vacuum step lies 0.26 ± 0.05 V from that of the stack with no layer, for an unknown cause. So the zero of these shifts is unsure by about that much, and those from the blank were mostly more negative than the measured ones. This layer's mean shift is negative from the blank and positive from the stack with no layer, so the calculation doesn't show which way it moves a threshold.", "threshold_shift_of_all_cells_V": {"mean": -0.138, "standard_error": 0.072, "cells": 128, "mean_from_the_stack_with_no_layer": 0.127}, "r2SCAN": {"vacuum_step_hafnia_less_silica_eV": -1.125, "slab_gap_eV": 3.641, "highest_filled_state_shares": {"O": 0.94, "Si": 0.02, "Hf": 0.02, "Nb": 0.0, "Tb": 0.01}, "lowest_empty_state_shares": {"O": 0.32, "Si": 0.0, "Hf": 0.03, "Nb": 0.64, "Tb": 0.01}, "threshold_shift_V": -0.02, "largest_force_left_eV_per_angstrom": 0.101, "dopants": {"Nb": {"effective_coordination_number": 4.35, "oxygen_bond_angstrom": 1.907, "share_of_its_oxygens_on_Si": 0.12, "share_of_its_oxygens_on_Hf": 0.44}, "Tb": {"effective_coordination_number": 5.1, "oxygen_bond_angstrom": 2.264, "share_of_its_oxygens_on_Si": 0.2, "share_of_its_oxygens_on_Hf": 0.47}}, "Si_O_Si_bridges": 45, "oxygens_on_one_Si": 6, "O_O_bonds": 0}, "structure_from_the_learned_potentials": {"cell_angstrom": [10.5, 10.5, 29.0], "elements": "O O O O O O O O O Si O O Si Si O Si Si Si O O O O O O O Si O O O O O Si O O O O O O O O O O Si Si Si O Si O O O Si O O O Si Si O O Si Si Si O Si O Si Si O O Si O Si Si O Hf O O Hf Hf Hf O O Hf Hf O O O O Hf O O O O Hf Hf Hf Hf Hf O O O O Hf Hf O O O Hf O Hf O O O Hf Hf O O Hf O O Hf O Hf O O O Hf Hf O O O O O O Hf O O O O O O O O O O O O Nb O Nb Nb O O O O Tb O Nb O Tb O O O O Tb O O Tb O", "tags": "011011101101010001010010001001110010000111001101111111010001000001001111211122121221111211221111112221122222122211212222221212211111221222121111111111111111111111111111", "positions_angstrom": [[2.528, 2.356, 7.559], [2.812, 8.179, 10.67], [9.5, 0.68, 10.587], [9.384, 2.866, 5.286], [4.481, 9.132, 12.484], [2.489, 3.019, 11.696], [10.446, 3.725, 16.376], [5.701, 1.542, 7.944], [3.932, 2.25, 9.719], [1.574, 7.932, 9.683], [9.777, 0.232, 5.556], [0.673, 6.767, 10.348], [1.121, 2.605, 8.333], [9.364, 1.258, 12.138], [4.651, 5.591, 5.016], [5.046, 5.304, 8.17], [5.757, 1.38, 6.331], [9.724, 9.822, 9.653], [10.267, 6.33, 7.372], [8.104, 2.293, 12.365], [6.161, 8.542, 7.674], [0.676, 4.146, 8.176], [3.444, 6.459, 15.298], [8.3, 8.687, 6.004], [2.06, 7.514, 8.157], [2.782, 2.344, 5.94], [9.147, 0.116, 13.275], [6.246, 7.569, 5.231], [6.214, 5.723, 7.139], [8.826, 8.788, 10.509], [0.77, 9.338, 9.722], [10.035, 5.77, 10.896], [2.756, 3.814, 5.252], [6.211, 10.37, 5.857], [6.365, 2.12, 10.532], [10.495, 1.789, 7.491], [9.468, 9.701, 8.01], [2.093, 6.323, 5.847], [4.251, 1.66, 5.718], [5.01, 9.205, 9.891], [1.324, 1.923, 9.77], [6.919, 7.283, 9.926], [6.706, 8.83, 6.177], [8.045, 3.649, 5.872], [3.838, 9.369, 11.009], [9.267, 9.631, 17.308], [3.29, 5.213, 5.835], [6.922, 8.099, 12.41], [0.183, 2.13, 12.583], [4.693, 6.671, 8.971], [2.711, 1.821, 10.622], [5.608, 4.056, 8.999], [5.69, 1.005, 12.838], [8.84, 6.489, 11.748], [1.117, 7.121, 6.886], [6.45, 2.26, 12.165], [1.428, 1.684, 5.291], [7.371, 4.934, 5.044], [9.78, 4.975, 8.138], [1.125, 3.47, 12.492], [6.162, 5.963, 5.533], [6.855, 2.518, 5.896], [9.676, 9.382, 6.439], [8.59, 4.231, 7.312], [10.389, 1.69, 5.86], [5.696, 7.945, 9.098], [3.717, 4.89, 7.365], [0.492, 8.458, 6.194], [5.432, 7.863, 13.089], [9.233, 5.183, 9.62], [5.443, 2.467, 9.263], [7.858, 7.69, 11.173], [3.638, 9.001, 23.984], [3.712, 3.987, 17.992], [10.369, 2.675, 19.485], [7.158, 5.839, 20.215], [1.889, 2.6, 23.554], [1.889, 7.849, 23.551], [0.262, 4.18, 18.178], [7.14, 6.56, 23.92], [5.489, 0.262, 18.246], [3.638, 5.185, 22.453], [5.389, 7.848, 23.552], [0.089, 0.22, 20.207], [7.062, 2.829, 20.252], [5.924, 5.401, 15.188], [4.89, 5.767, 17.965], [0.142, 10.435, 22.453], [7.351, 2.875, 15.581], [3.651, 2.677, 19.72], [0.136, 3.751, 23.977], [5.388, 9.315, 22.164], [1.891, 1.464, 19.659], [5.441, 1.694, 19.824], [5.293, 6.571, 19.789], [0.174, 9.269, 18.707], [5.19, 6.995, 16.165], [7.457, 0.058, 15.921], [0.14, 6.561, 23.92], [3.64, 1.311, 23.926], [1.889, 4.064, 22.162], [7.345, 9.6, 18.261], [3.962, 9.417, 18.677], [8.891, 9.319, 22.16], [1.891, 1.338, 21.972], [8.892, 6.59, 21.966], [8.889, 2.598, 23.546], [0.14, 9.002, 23.978], [8.621, 1.738, 19.941], [7.136, 3.749, 23.973], [5.386, 1.336, 21.966], [7.14, 1.309, 23.917], [9.027, 6.617, 19.893], [1.957, 6.458, 19.891], [5.389, 6.587, 21.968], [0.108, 0.837, 15.591], [5.387, 2.599, 23.547], [8.888, 4.068, 22.159], [8.894, 1.339, 21.964], [0.138, 5.184, 22.452], [1.891, 6.586, 21.968], [7.139, 10.433, 22.451], [8.638, 8.475, 19.355], [3.639, 3.752, 23.979], [3.69, 5.344, 20.356], [7.138, 5.184, 22.451], [3.639, 10.434, 22.457], [0.137, 5.301, 20.303], [0.589, 7.787, 17.242], [7.208, 0.13, 20.265], [1.902, 2.656, 17.951], [3.678, 0.234, 20.3], [1.892, 9.313, 22.16], [8.89, 7.851, 23.548], [3.424, 7.83, 19.771], [3.639, 6.559, 23.923], [0.139, 1.31, 23.923], [5.386, 4.066, 22.157], [0.444, 7.796, 19.992], [7.139, 9.0, 23.977], [2.846, 9.762, 14.542], [5.523, 2.834, 17.936], [5.803, 8.353, 18.993], [3.818, 8.466, 16.946], [5.558, 8.298, 14.642], [7.874, 1.28, 18.086], [4.226, 0.424, 14.087], [1.659, 4.077, 13.871], [6.51, 1.72, 16.668], [9.234, 10.26, 15.196], [5.023, 0.983, 15.703], [1.979, 10.293, 18.395], [9.898, 8.487, 15.052], [9.374, 5.868, 18.008], [2.106, 8.095, 15.649], [3.195, 1.868, 13.976], [9.162, 7.254, 16.515], [7.369, 7.785, 16.892], [7.576, 4.532, 14.246], [4.794, 6.443, 12.783], [3.504, 3.718, 16.081], [0.215, 4.588, 11.732], [5.976, 3.641, 12.891], [4.051, 4.707, 14.025], [1.991, 5.264, 18.254], [3.064, 0.31, 11.141], [1.604, 2.59, 15.606], [8.91, 6.03, 15.242]]}, "structure_after_r2SCAN": {"cell_angstrom": [10.5, 10.5, 29.0], "elements": "O O O O O O O O O Si O O Si Si O Si Si Si O O O O O O O Si O O O O O Si O O O O O O O O O O Si Si Si O Si O O O Si O O O Si Si O O Si Si Si O Si O Si Si O O Si O Si Si O Hf O O Hf Hf Hf O O Hf Hf O O O O Hf O O O O Hf Hf Hf Hf Hf O O O O Hf Hf O O O Hf O Hf O O O Hf Hf O O Hf O O Hf O Hf O O O Hf Hf O O O O O O Hf O O O O O O O O O O O O Nb O Nb Nb O O O O Tb O Nb O Tb O O O O Tb O O Tb O", "tags": "011011101101010001010010001001110010000111001101111111010001000001001111211122121221111211221111112221122222122211212222221212211111221222121111111111111111111111111111", "positions_angstrom": [[2.528, 2.356, 7.559], [2.837, 8.151, 10.691], [9.605, 0.673, 10.511], [9.384, 2.866, 5.286], [4.515, 9.072, 12.486], [2.561, 3.079, 11.585], [10.89, 3.408, 16.256], [5.701, 1.542, 7.944], [4.051, 2.165, 9.766], [1.61, 7.898, 9.692], [9.777, 0.232, 5.556], [0.726, 6.72, 10.363], [1.121, 2.605, 8.333], [9.562, 1.184, 12.078], [4.651, 5.591, 5.016], [5.046, 5.304, 8.17], [5.757, 1.38, 6.331], [9.786, 9.8, 9.624], [10.267, 6.33, 7.372], [8.324, 2.243, 12.301], [6.161, 8.542, 7.674], [0.676, 4.146, 8.176], [3.776, 6.222, 15.16], [8.3, 8.687, 6.004], [2.06, 7.514, 8.157], [2.782, 2.344, 5.94], [9.383, -0.017, 13.138], [6.246, 7.569, 5.231], [6.214, 5.723, 7.139], [8.912, 8.759, 10.483], [0.824, 9.306, 9.691], [10.084, 5.733, 10.922], [2.756, 3.814, 5.252], [6.211, 10.37, 5.857], [6.586, 2.106, 10.398], [10.495, 1.789, 7.491], [9.468, 9.701, 8.01], [2.093, 6.323, 5.847], [4.251, 1.66, 5.718], [5.04, 9.181, 9.901], [1.386, 1.896, 9.747], [6.99, 7.268, 9.862], [6.706, 8.83, 6.177], [8.045, 3.649, 5.872], [3.867, 9.344, 11.012], [9.744, 9.386, 17.081], [3.29, 5.213, 5.835], [6.988, 8.149, 12.317], [0.372, 2.063, 12.524], [4.709, 6.666, 8.983], [2.772, 1.802, 10.604], [5.606, 4.061, 9.004], [6.025, 0.802, 12.628], [8.872, 6.464, 11.731], [1.117, 7.121, 6.886], [6.682, 2.138, 12.026], [1.428, 1.684, 5.291], [7.371, 4.934, 5.044], [9.78, 4.975, 8.138], [1.244, 3.453, 12.482], [6.162, 5.963, 5.533], [6.855, 2.518, 5.896], [9.676, 9.382, 6.439], [8.59, 4.231, 7.312], [10.389, 1.69, 5.86], [5.726, 7.929, 9.097], [3.717, 4.89, 7.365], [0.492, 8.458, 6.194], [5.537, 7.785, 12.997], [9.286, 5.133, 9.646], [5.523, 2.467, 9.254], [7.922, 7.673, 11.118], [4.144, 8.655, 23.763], [4.182, 3.693, 17.831], [10.892, 2.351, 19.344], [7.658, 5.549, 19.985], [2.396, 2.254, 23.332], [2.396, 7.503, 23.33], [0.76, 3.874, 18.03], [7.647, 6.214, 23.699], [5.957, -0.017, 18.026], [4.145, 4.839, 22.232], [5.896, 7.502, 23.331], [0.567, -0.111, 20.006], [7.575, 2.5, 20.08], [6.295, 5.252, 14.915], [5.362, 5.48, 17.752], [0.649, 10.089, 22.232], [7.812, 2.67, 15.392], [4.134, 2.338, 19.535], [0.643, 3.405, 23.756], [5.894, 8.969, 21.943], [2.367, 1.154, 19.464], [5.944, 1.381, 19.628], [5.793, 6.271, 19.566], [0.643, 8.974, 18.484], [5.509, 6.737, 16.002], [7.821, -0.231, 15.792], [0.646, 6.215, 23.699], [4.147, 0.965, 23.705], [2.396, 3.718, 21.941], [7.812, 9.318, 17.991], [4.448, 9.121, 18.492], [9.398, 8.973, 21.939], [2.398, 0.992, 21.751], [9.399, 6.244, 21.744], [9.396, 2.252, 23.325], [0.646, 8.656, 23.756], [9.126, 1.408, 19.736], [7.643, 3.403, 23.752], [5.892, 0.99, 21.745], [7.647, 0.963, 23.696], [9.526, 6.323, 19.666], [2.469, 6.165, 19.686], [5.896, 6.241, 21.747], [0.453, 0.614, 15.364], [5.894, 2.253, 23.326], [9.395, 3.722, 21.937], [9.401, 0.993, 21.743], [0.645, 4.838, 22.23], [2.398, 6.24, 21.747], [7.646, 10.087, 22.23], [9.127, 8.16, 19.076], [4.146, 3.406, 23.758], [4.201, 5.012, 20.117], [7.645, 4.838, 22.23], [4.146, 10.088, 22.236], [0.64, 4.995, 20.085], [1.031, 7.52, 16.99], [7.698, -0.197, 20.031], [2.385, 2.373, 17.774], [4.178, -0.096, 20.103], [2.398, 8.967, 21.939], [9.397, 7.505, 23.327], [3.956, 7.523, 19.608], [4.145, 6.214, 23.702], [0.646, 0.964, 23.702], [5.893, 3.72, 21.936], [0.945, 7.488, 19.741], [7.646, 8.654, 23.756], [3.111, 9.938, 14.645], [6.024, 2.583, 17.793], [6.281, 8.027, 18.672], [4.137, 8.184, 16.797], [5.705, 8.174, 14.551], [8.362, 1.028, 17.884], [4.566, 0.38, 13.96], [1.872, 3.943, 13.856], [6.996, 1.507, 16.493], [9.614, 10.0, 15.029], [5.456, 0.903, 15.516], [2.447, 10.006, 18.204], [10.328, 8.26, 14.813], [9.852, 5.572, 17.795], [2.492, 7.953, 15.389], [3.699, 1.926, 13.714], [9.632, 6.944, 16.286], [7.856, 7.518, 16.604], [7.941, 4.314, 14.006], [4.918, 6.384, 12.612], [3.948, 3.487, 15.924], [0.234, 4.578, 11.834], [6.18, 3.495, 12.747], [4.333, 4.478, 13.847], [2.473, 4.986, 18.055], [3.087, 0.281, 11.148], [2.034, 2.277, 15.452], [9.4, 5.734, 14.999]]}, "notes_on_the_results": {"known_limit": "Where our DFT code holds a lanthanide's 4f shell in the core, it uses pslibrary's PAW files with an added f projector. That projector was set by agreement with VASP, so a repeat in VASP isn't wholly independent. "}, "run_times": ["melt and quench of 2 cells with the learned potential PET-MAD, 64 runs (168 atoms): 2,110 to 5,756 s each on 4 vCPUs (AMD EPYC, Intel Xeon).", "r²SCAN relaxation in our DFT code, 128 runs (168 atoms): 141 to 1,227 s each on 16 vCPUs (AMD EPYC, Intel Xeon).", "HSE06 single point in our DFT code, 4 runs (168 atoms): 643 to 1,823 s each on 16 vCPUs (AMD EPYC, Intel Xeon)."]}